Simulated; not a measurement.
{"formula": "Ti2NbSi6", "space_group": "C222", "property": "optical response and colour of a metal", "method": {"name": "r²SCAN", "program": "dft", "known_error": "In our tests on 21 metals, its reflectance near 633 nm missed the measured one by 4 percentage points in the median, but by 19 to 28 in copper, TiN and AuAl₂, and in an earlier test by 38 in VN."}, "notes": ["The spectrum is that of independent particles, without local fields or spin–orbit coupling. The free electrons' damping isn't calculated, but taken as 0.1 eV. The transitions between bands are smeared by 0.1 eV, and their lifetimes, which would smooth peaks and dips, are left out.", "A reflectance is a flat surface's at normal incidence, and the colour is that of its mirror reflection in daylight. They and ε are means over polarisations. The film is free-standing and has that mean ε, and the sunlight is AM1.5G. The sphere is far smaller than the wavelength, and a value for a range is a mean over photon energy. The dip is the lowest clear local minimum from 390 to 750 nm, and its place is only rough.", "The lowest plasmon is taken as the first energy at which ε₁ rises through zero with an ε₂ under 2, or under 5 if that zero is sharp. The strongest peak of energy loss can lie far higher. Over 8 eV ε₁ often grazes zero, so the plasmon can be many eV wide, and another zero could have counted. Its energy hasn't been tested against measurement."], "structure": {"cell": {"a": 4.745, "b": 8.186, "c": 6.571}, "sites": [["Ti", "4k", 0.25, 0.25, 0.6672], ["Nb", "2a", 0, 0, 0], ["Si", "4g", 0, 0.3365, 0], ["Si", "8l", 0.237, 0.4193, 0.3358]], "relaxed_in": "r²SCAN", "starting_structure": "a calculated one, made by putting other elements into a structure from the Materials Project or the Crystallography Open Database and relaxing it with the learned potential PET-OMat"}, "values": {"unscreened_plasma_energy_of_free_electrons_eV": 4.39, "least_unscreened_plasma_energy_over_polarisations_eV": 3.97, "polarisation_of_plasmon_and_onset": "along b", "lowest_plasmon_eV": 19.69, "interband_onset_eV": null, "reflectance_percent": {"450 nm": 47, "550 nm": 48, "633 nm": 46, "650 nm": 46}, "permittivity_at_633_nm": {"ε1": 11, "ε2": 17}, "dip_in_reflectance": {"wavelength_nm": 660, "reflectance_percent": 46}, "interband_ε2": {"0.5 eV": 41, "0.75 eV": 29, "1 eV": 23, "1.25 eV": 21, "1.5 eV": 20, "2 eV": 17, "3 eV": 17, "5 eV": 21}, "colour_CIELAB": {"L*": 75, "a*": -2, "b*": 1, "C*": 2}, "sunlight_absorbed_by_an_opaque_piece_percent": 48, "daylight_through_a_10_nm_film_percent": 23, "width_of_hyperbolic_range_eV": 0.0, "absorption_of_a_small_sphere_in_water_um2_per_um3": {"400 to 700 nm": 9.6, "700 to 1350 nm": 5.6}, "mean_interband_ε2_from_800_to_2500_nm": 25}, "ground_state": {"method": "r²SCAN", "program": "dft", "energy_above_hull_meV_per_atom": 14, "magnetic_order": "none"}, "notes_on_the_results": {"notes": ["The free electrons' plasma energy is 4.39 eV (4.6 along a, 4.6 along b and 4.0 along c). The plasmon is given for light polarised along b, where the crystal conducts best. That polarisation's ε₁ first rises through zero at 1.10 eV, but with an ε₂ of 22 that is too damped to count as a plasmon. The lowest zero that is sharp, or has little loss, is the plasmon at 19.69 eV.", "Up to 8 eV, the mean ε₂ of the transitions between bands has a local peak of 21 at 4.6 eV. For light polarised along b, the ε₂ of the transitions between bands is already over 1 at 0.3 eV, the lowest energy that is looked at, so no onset is given. A clear window, in which it stays under 1 just above the plasmon, is looked for only where the plasmon lies under 5 eV.", "At 633 nm, depending on the polarisation, it reflects 48% along a, 45% along b and 46% along c, a contrast of 2 points by the unrounded values.", "The absorption of a small sphere of it in water has no strong, clear peak between 0.5 and 5 eV, but rises to 25 μm² per μm³ by 5 eV. The sphere's plasmon needs ε₁ near −3.5 and a small ε₂.", "From 4.46 eV to 5.21 eV, ε₁ is negative for one polarisation and positive for another, and that is the widest of several such stretches. But to count as hyperbolic it has to be larger in size than ε₂ in both, and no such range is 0.05 eV wide. Within that stretch it comes nearest at 4.95 eV, where ε is 1.2 + 22i along a, 2.5 + 21i along b and −2.5 + 21i along c."]}, "run_times": {"this_property": ["r²SCAN single point with independent-particle optics (9 atoms, 480 k-points, 240-point k-mesh for the optics, 87 bands, k·p interpolation between the k-points): 46 s on 4 vCPUs (AMD EPYC)."]}}